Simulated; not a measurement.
{"step": "CH3OH* → CH3O* + H*", "covered_by": "CH3*, 6 in the cell, or 5.9 a nm²", "face": "Ru(0001)", "about": "Part of a network of reactions for the thermal atomic layer deposition of Ru on itself. The slab was cut from the crystal at rev-vdW-DF2's lattice (a = 2.711, c = 4.276 Å), and is 6.4 Å thick, with its lowest 50% of atoms held. In rev-vdW-DF2's tests of this slab with Cl, CO and an adatom, a finer k-mesh than the energies' moved an energy of adsorption by up to 0.01 eV (0.5%), a wider cell (where the site was the same) by 0.01 eV (0.6%), and more held layers by 0.07 eV (3.3%), where the percentages are of those energies' mean size.", "method": "Plane-wave PAW DFT in our DFT code. rev-vdW-DF2 made the structures and vibrations, from starts that learned potentials proposed, and r²SCAN+rVV10, optB88-vdW and RPBE are single points on those structures. optB88-vdW is close kin to rev-vdW-DF2, so their agreement shows little. RPBE has no dispersion, so it binds large fragments too weakly, to the slab and to each other. A star marks what is adsorbed. Energies are electronic, with no zero-point energy unless they say so. PET-MAD ran with D3 dispersion. The slab is Ru64, with its lowest 32 atoms held, in a cell of 1.02 nm² by 25 Å, with a dipole correction. Its k-mesh is 2×2 shifted for structures and 3×3 shifted for energies, which are extrapolated from a Gaussian smearing of 0.2 eV. Each energy had a search for lower electronic states. rev-vdW-DF2's also tested for a magnet, and the other methods have spin only where it found one. In a bond or a structure the slab's atoms are marked (s) and the layer's (l), and z is from the slab's highest atom under the layer alone. Atoms count as bonded within 1.22 times the sum of their covalent radii plus 0.1 Å, and hollows of different stacking aren't told apart. Wavenumbers are with the slab held still, so by the reduced mass the stretch of a bond to one of its atoms is too low, by up to about half where that atom is much the lighter. The layer is held still too, so the stretch of a heavy atom's bond to one of its light atoms can be several times too low. The layer's copies are spectators, and whatever the equation names is added to them. Every structure has that same count, which stay whole on the slab but are arranged anew, and its energy is taken against the layer alone, as its own search arranged it, which needn't be the lowest way. What is added can squeeze the spectators into the rest of a small cell, which can cost more than on a wide face at this coverage. Only a metal atom that is added, bare or in a complex, may bond to spectators, and not if one of its ligands is their like. Any other bond to one counts as another species, and so as another step. Whether such a layer would form, or last at a process's temperature, isn't tested here. Each reactant and product is at its lowest found, in a cell of its own with the whole layer.", "the_layer_alone_in_rev-vdW-DF2": {"copies_by_their_bonds": {"C to 3 Ru": 4, "C to 2 Ru": 2}}, "search": "The learned potential PET-MAD began 18 scans and 40 guesses with the bonds half made, tried tops in 64 further arrangements of the spectators, and refined the lowest. DFT tried 3 of its lowest paths, and a lower one may exist. Moves between sites, of the spectators too, are taken to be faster than the step.", "known_errors": ["Against 15 barriers of small molecules on Ru, Rh, Ir and NiAl, derived from measurements (three are those of functionals that match molecular beams, one of them RPBE), the mean absolute error was 0.41 eV (46% of the mean size) in rev-vdW-DF2, 0.50 (55%) in r²SCAN+rVV10, 0.35 (39%) in optB88-vdW and 0.16 (18%) in RPBE. On average rev-vdW-DF2 put the 7 from the gas 0.56 eV (77%) too low, the 5 splittings on the surface 0.29 eV (31%) too low and the 3 recombinations 0.28 eV (22%) too high. In rev-vdW-DF2, 29 differences between them of over 0.2 eV (0.87 on average) were 58% off, and 86% had the right sign. So rev-vdW-DF2 missed our pass mark (0.2 eV and 25%, with differences under 50% off and 85% right in sign). RPBE met it. Trends between faces are barely tested. No measured case had a halogen, a precursor or a large ligand, or was on Mo or a silicide.", "That check is of clean faces. Among spectators only two values were checked, water's binding among O on Ru and CO's barrier to burning among O on Rh (with 0.44 of a layer, against the measured 0.5), and the mean absolute error was 0.18 eV (20% of the mean size) in rev-vdW-DF2, 0.33 (37%) in r²SCAN+rVV10, 0.18 (21%) in optB88-vdW and 0.27 (30%) in RPBE. These are too few for a pass.", "A lower arrangement may exist. A fragment that is no step's reactant has seldom had such a start.", "Of 161 random states and tops on covered faces, a search twice as long from another seed found one lower by over 0.1 eV for 29 (18%), by 1.12 eV at most, and only a higher one for 25. It found one for 1 of the 2 that had none.", "In 14 random cases with no spin in the narrower cells, VASP's r²SCAN+rVV10 gave the saddles' heights over their two ends within 0.008 eV of this program's on average (1.0% of their mean size), and 0.04 eV at worst."], "outcome": "The top is a saddle that was converged on DFT's forces, with a negative curvature along its mode. DFT relaxations from its two sides gave the structures before and after it. Those could stop at 0.05 eV/Å, so either may be a shelf and no true minimum.", "top_above_the_reactants_eV": {"covered": {"rev-vdW-DF2": 0.55, "r²SCAN+rVV10": 0.63, "optB88-vdW": 0.58, "RPBE": 0.55, "range": "0.08 eV, 14% of their mean size (0.08 eV without RPBE)"}, "clean": {"rev-vdW-DF2": 0.74, "r²SCAN+rVV10": 0.8, "optB88-vdW": 0.78, "RPBE": 0.84}}, "top_above_the_free_molecule_eV": {"covered": {"rev-vdW-DF2": 0.08, "r²SCAN+rVV10": 0.06, "optB88-vdW": -0.05, "RPBE": 0.79, "range": "0.84 eV, 343% of their mean size (0.13 eV without RPBE)", "signs": "differ"}, "clean": {"rev-vdW-DF2": -0.02, "r²SCAN+rVV10": -0.11, "optB88-vdW": 0.0, "RPBE": 0.72}}, "top_above_the_products_eV": {"covered": {"rev-vdW-DF2": 1.09, "r²SCAN+rVV10": 1.15, "optB88-vdW": 1.18, "RPBE": 1.04, "range": "0.14 eV, 13% of their mean size (0.09 eV without RPBE)"}, "clean": {"rev-vdW-DF2": 1.43, "r²SCAN+rVV10": 1.57, "optB88-vdW": 1.43, "RPBE": 1.3}}, "reaction_energy_eV": {"covered": {"rev-vdW-DF2": -0.55, "r²SCAN+rVV10": -0.52, "optB88-vdW": -0.59, "RPBE": -0.49, "range": "0.10 eV, 19% of their mean size (0.07 eV without RPBE)", "signs": "agree"}, "clean": {"rev-vdW-DF2": -0.69, "r²SCAN+rVV10": -0.77, "optB88-vdW": -0.65, "RPBE": -0.46}}, "rise_of_the_top_from_the_clean_face_eV": {"rev-vdW-DF2": 0.1, "r²SCAN+rVV10": 0.17, "optB88-vdW": -0.05, "RPBE": 0.07, "range": "0.22 eV, of values near zero (0.22 eV without RPBE)", "signs": "differ"}, "rates": {"about": "By transition-state theory, at kT/h over the highest in free energy of the top and the two sides, with no tunnelling, diffusion or count of equivalent paths. Where two fragments meet, a constant is per site, and is to be multiplied by both coverages. The adsorbate's atoms vibrate harmonically on a rigid slab, with imaginary modes and those under 50 cm⁻¹ raised to that, which understates the entropy of what is loosely bound. They leave out the layer's own vibrations and the entropy of its arrangements.", "°C": [200, 300, 400], "forward": {"rev-vdW-DF2_zero_point_change_to_the_top_eV": -0.23, "rev-vdW-DF2_prefactor_over_the_top_at_300_°C_per_s": "7.2e+12", "log10_rate_constant_per_s": {"rev-vdW-DF2": [9.4, 10.1, 10.5], "r²SCAN+rVV10": [8.5, 9.3, 9.9], "optB88-vdW": [9.0, 9.8, 10.3], "RPBE": [9.3, 10.0, 10.5], "range": [0.9, 0.8, 0.6], "range_without_RPBE": [0.9, 0.8, 0.6]}}, "backward": {"rev-vdW-DF2_zero_point_change_to_the_top_eV": -0.08, "rev-vdW-DF2_prefactor_over_the_top_at_300_°C_per_s": "1.6e+13", "log10_rate_constant_per_s": {"rev-vdW-DF2": [2.3, 4.3, 5.7], "r²SCAN+rVV10": [1.7, 3.8, 5.2], "optB88-vdW": [1.5, 3.6, 5.1], "RPBE": [2.9, 4.8, 6.1], "range": [1.4, 1.2, 1.0], "range_without_RPBE": [0.8, 0.7, 0.6]}}, "from_the_gas": {"about": "Of an ideal gas that is trapped at every collision, and then either leaves or takes this step, on 15 sites a nm². It assumes a free way to where the path begins, which may be a ready hole in the layer, so the real chance may be orders of magnitude lower.", "collisions_per_site_and_s_at_10_Pa": [14000.0, 13000.0, 12000.0], "log10_chance_per_collision_if_the_way_in_is_free": {"rev-vdW-DF2": [-2.8, -2.8, -2.8], "r²SCAN+rVV10": [-2.5, -2.6, -2.6], "optB88-vdW": [-1.4, -1.6, -1.8], "RPBE": [-10.3, -9.0, -8.1], "range": [8.9, 7.4, 6.3], "range_without_RPBE": [1.4, 1.2, 1.0]}}}, "in_rev-vdW-DF2": {"apart": {"CH3OH*": "O to 1 Ru", "CH3O*": "O to 2 Ru", "H*": "H to 3 Ru"}, "along_the_path": {"before": {"eV_against_the_top_on_the_structures_mesh": -0.55, "parting_O5–H6_Å": 0.98, "bonded": "O to 1 Ru"}, "top": {"eV_against_the_top_on_the_structures_mesh": 0.0, "parting_O5–H6_Å": 1.41, "bonded": "O to 1 Ru; H to 2 Ru"}, "after": {"eV_against_the_top_on_the_structures_mesh": -0.56, "parting_O5–H6_Å": 2.27, "bonded": "O to 1 Ru; H to 3 Ru"}}, "at_the_top": {"bonds_to_the_slab_Å": {"O5–Ru(s)": [2.15], "H6–Ru(s)": [1.86, 1.97]}, "own_bonds_Å": {"C1–H2": 1.1, "C1–H3": 1.11, "C1–H4": 1.11, "C1–O5": 1.42}, "bader_charge_e": -0.38, "bader_charges_e": {"C1": 0.5, "H2": 0.01, "H3": -0.01, "H4": -0.01, "O5": -1.0, "H6": 0.12}, "work_function_eV": {"the_layer_alone": 3.84, "with_it": 4.07}, "wavenumbers_cm-1": "972i 72 93 143 201 236 325 525 978 1016 1112 1119 1395 1419 1424 2867 2921 2941", "to_the_nearest_spectators_Å": ["H3–H(l) 2.04", "H6–H(l) 2.12", "H4–H(l) 2.44"], "structure_Å": "C1 0.00 0.00 3.06; H2 -0.32 -0.42 4.03; H3 0.14 1.09 3.19; H4 0.98 -0.44 2.79; O5 -0.99 -0.29 2.09; H6 -1.49 0.78 1.32; Ru(s) -0.54 -0.30 -0.02; Ru(s) -1.93 2.07 0.05; H(l) 0.83 2.66 2.09; H(l) -2.40 2.46 2.23; H(l) 3.16 -1.51 2.49"}}, "notes": ["In RPBE the reactant lies above the free molecule at this structure, so barriers and rates from that state mean little there."], "doubts": ["The barrier to getting through the layer from the gas has no estimate here, and may be what limits this step."], "run_times": ["a search for a fragment's layers with the learned potential PET-MAD (120 atoms): 2,572 s on 16 vCPUs (AMD EPYC).", "anneals by molecular dynamics, and relaxations with a learned potential, and not DFT (88 atoms): 100 s on one shared H100.", "relaxations with a learned potential, and not DFT (88 atoms): 2 s on one shared H100.", "rev-vdW-DF2 relaxation of a slab in our DFT code, 4 runs (88 atoms): 51 to 123 s each on 16 vCPUs (AMD EPYC).", "rev-vdW-DF2 single point on a slab in our DFT code, with a search for lower electronic states, 4 runs (88 to 94 atoms): 25 to 750 s each on 16 vCPUs (AMD EPYC, Intel Xeon).", "a search for a fragment's poses with the learned potential PET-MAD (70 atoms): 134 s on 16 vCPUs (AMD EPYC).", "a search for a step's saddles with the learned potential PET-MAD, 2 runs (70 to 94 atoms): 313 to 583 s each on 16 vCPUs (AMD EPYC).", "a search for a fragment's poses among spectators with the learned potential PET-MAD (94 atoms): 599 s on 16 vCPUs (AMD EPYC).", "rev-vdW-DF2 search for a saddle and its ends in our DFT code, with the learned potential PET-MAD choosing the steps (94 atoms): 877 s on 16 vCPUs (AMD EPYC).", "r²SCAN+rVV10 single point on a slab in our DFT code, with a search for lower electronic states, 2 runs (88 to 94 atoms): 154 to 377 s each on 16 vCPUs (AMD EPYC, Intel Xeon).", "optB88-vdW single point on a slab in our DFT code, with a search for lower electronic states, 2 runs (88 to 94 atoms): 64 to 70 s each on 16 vCPUs (AMD EPYC).", "RPBE single point on a slab in our DFT code, with a search for lower electronic states, 2 runs (88 to 94 atoms): 59 to 79 s each on 16 vCPUs (AMD EPYC, Intel Xeon).", "rev-vdW-DF2 force constants of an adsorbate by finite differences in our DFT code (94 atoms): 586 s on 16 vCPUs (AMD EPYC)."]}